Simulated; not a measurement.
{"formula": "ZrF4", "space_group": "P2_1/c", "property": "point defect", "of": {"defect": "interstitial F"}, "method": {"name": "r²SCAN supercell at one k-point, searched from several starting structures in PBEsol, relaxed in VASP, given its energies by single points in our DFT code, corrected for its size, and set against HSE06's band edges", "program": "VASP 6.6.1 for the supercells' structures, with our DFT code for their energies, our DFT code for the band edges and the permittivity, and pydefect 0.10.1 for the correction", "known_error": "This sort of defect wasn't checked systematically, but donors' levels deeper than 0.1 eV were 0.4 eV from measured ones on average, and anion vacancies' 0.6 eV; formation energies were 0.5 eV off for Schottky and Frenkel pairs, nearly all in halides, and a like calculation of neutral oxygen vacancies was 0.8 eV off. All those tests but the oxygen vacancies' had VASP's energies for the supercells, and not our DFT code's. The cells weren't relaxed again in our DFT code, which would usually change the energies only slightly. A capture's relaxation and emission peak are more sensitive to that."}, "notes": ["Charges from +1 to −1 were calculated, in a supercell of 80 atoms whose images lie 10.1 Å apart. There, at one mean-value k-point, away from Γ, VASP relaxed eleven defect structures with PBEsol, and then, with r²SCAN, the best at each charge that the defect held. A relaxation stops, often at its first step in the second functional, once it is predicted to gain under 4 meV more in the first or 8 meV in the second, and that gain is counted. One that runs out of steps may have up to 50 meV left. The size correction (after Kumagai and Oba) uses a static permittivity of 8.7 to 12.4 by axis.", "The remaining notes are on the crystal's structure and ground state.", "The measured crystal that matches it was made under high pressure, and may be only metastable at normal pressure.", "The gap of a halide in r²SCAN is typically 25 to 35% too narrow, by our tests."], "caution": "Some of these results are doubtful; see the notes after them.", "values": {"host_band_gap_eV": 7.84, "stable_charges": [1, 0, -1], "transition_levels": [{"charges": "+1/0", "above_valence_band_eV": 1.58, "below_conduction_band_eV": 6.26}, {"charges": "0/-1", "above_valence_band_eV": 2.44, "below_conduction_band_eV": 5.4}], "formation_energy_with_fermi_level_at_valence_band_top_eV": {"+1": 0.8, "0": 2.38, "-1": 4.82}, "formation_energy_with_fermi_level_in_mid_gap_eV": 0.9, "growth_for_these_energies": {"favours_the_defect": "most", "chemical_potentials_from_elements_at_0_K_eV": {"F": -1.09}, "in_equilibrium_with": ["F₂ gas at 1000 K and 1 bar"]}, "opposite_growth": {"chemical_potentials_from_elements_at_0_K_eV": {"F": -5.06}, "in_equilibrium_with": ["elemental Zr"], "adds_to_formation_energy_eV": 3.97}, "unpaired_electrons": {"+1": 0, "0": 1, "-1": 0}, "capture_of_a_carrier": {"charge_before": 0, "captures": "electron", "zero_phonon_line_eV": 5.41, "relaxation_energy_eV": null, "mean_phonon_energy_meV": null, "huang_rhys_factor": null, "classical_barrier_to_nonradiative_capture_eV": null, "emission_peak_if_radiative_eV": null, "emission_width_at_300_K_eV": null}}, "structure": {"cell": {"a": 5.589, "b": 5.602, "c": 7.98, "beta": 105.91}, "sites": [["Zr", "4e", 0.2117, 0.1666, 0.1698], ["F", "4e", 0.0053, 0.0399, 0.7086], ["F", "4e", 0.1414, 0.6578, 0.5213], ["F", "4e", 0.3131, 0.2405, 0.4522], ["F", "4e", 0.4827, 0.0423, 0.7348]], "relaxed_in": "r²SCAN", "starting_structure": "a measured one from the Crystallography Open Database"}, "ground_state": {"method": "r²SCAN", "program": "our DFT code", "energy_above_hull_meV_per_atom": 0, "magnetic_order": "none"}, "notes_on_the_results": {"notes": ["Aligned by the mean electrostatic potential, HSE06's valence-band top lies 1.06 eV below r²SCAN's, and its conduction-band bottom 0.49 eV above r²SCAN's, whose gap is 6.29 eV with the supercell's settings. Unless it is said below, a deep level stays put while those edges move, so its depth changes by that edge's shift.", "The formation energies and levels are from single points in our DFT code with r²SCAN, at the same k-point, on the structures that VASP relaxed: the perfect cell's and the defect's at charges of +1, 0 and −1. The elements' energies are our DFT code's too, as the chemical potentials are. The structures, the spins, the orbitals that decide which states count and the relaxation that follows a capture are VASP's. So are r²SCAN's own gap and band edges above, and the energy by which the perfect crystal traps a carrier, which therefore compares only roughly with the energies here.", "At a charge of −1, it has 2 Zr at 2.17 Å and 6 F at 2.24 to 2.63 Å, and one F atom has moved 0.9 Å away from it. At a charge of 0, with one unpaired electron and 93% of the atoms' spin on two F, it has 1 F at 1.90 Å and 1 Zr at 2.22 Å. At a charge of +1, it has 2 F at 1.59 to 1.76 Å.", "From its element at 0 K, whatever else that would form, it costs 1.09 eV less.", "At a charge of 0 the defect can capture an electron from the conduction-band bottom, which frees 5.41 eV. The energy that the atoms then give to phonons is too sensitive to the small forces that were left on the initial structure, so it isn't given, and nor is what follows from it. Any error in HSE06's gap passes into these energies. The electron is taken from its band's edge, though by this method it first traps itself in this crystal, by 0.88 eV, which would lower the zero-phonon line by as much.", "F₂ is taken as no richer than at 1000 K and 1 bar, and all else is at 0 K. With the Fermi level less than 3.02 eV below the conduction-band bottom its energy is below zero, so it would form until it had pushed the Fermi level back.", "By this method, the last hole at a charge of +1 is bound hardly more deeply, if at all, than one that traps itself in the perfect crystal, which gains 2.01 eV with its self-interaction avoided. So it may belong or pass to the host, and that charge may not be stable. Each charge's spin was chosen at a k-point that splits degenerate levels, and in PBEsol unless another came close there, so a higher one may be the true one. Only its likeliest places were calculated, so a lower one may have been missed. Only the nearest neighbours are listed, so longer bonds may be left out. HSE06 often makes so wide a gap too narrow, by a few tenths of an eV or, in the widest, by over 2 eV, so levels may lie further from one edge or both than is given, and one just inside the true gap may be missed. The edges' error also passes into the formation energies of charged states, and of those with a shallow or localised carrier."]}, "run_times": {"this_property": ["Our DFT code, r²SCAN single point, 5 runs: from 8 s (20 atoms, 40 k-points) to 89 s (80 atoms, 1 k-point) on 4 vCPUs, summing to 2.9 min.", "Our DFT code, HSE06 single point with band energies (20 atoms, 24 k-points, bands at 4 k-points): 82 s on 16 vCPUs (AMD EPYC).", "Our DFT code, r²SCAN single point with band energies (20 atoms, 90 k-points, bands at 4 k-points): 16 s on 4 vCPUs (AMD EPYC).", "Our DFT code, r²SCAN DFPT Γ-point phonons, permittivity and Born charges with their ground state (20 atoms, 40 k-points, further k-points of its own for the field's response): 41 s on 16 vCPUs (AMD EPYC).", "pydefect, finite-size charge corrections, 13 runs: 2 to 3 s each on 4 vCPUs (AMD EPYC), summing to 28 s.", "Its runs, timed or not, include those on the perfect crystal, and any on an element, but not those behind its hull of competing phases."]}}